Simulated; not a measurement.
{"formula": "Gd2TiO5", "space_group": "Pnma", "property": "surface energy and band edges", "of": {"face": "(0 0 1)", "termination": "O, with Gd at 0.18 Å beneath it as cut"}, "method": {"name": "r²SCAN on a slab, with HSE06 for the band edges that are marked so", "program": "dft", "known_error": "Magnets with a gap are untested, and on ten faces of other crystals ionisation energies were on average 0.8 eV too low in r²SCAN and 0.4 eV off in HSE06, and up to 1.7 and 1.1 too low."}, "notes": ["The slab was started in the crystal's magnetic order, and no other was tried at the face.", "The band edges are the crystal's own, and leave out the face's states in the gap.", "The moments are sizes, for each element's outermost atoms, however deep those lie. Each is within a sphere whose radius is about 0.4 of its atom's shortest bond, so a change in that bond at the face changes the value by that alone.", "The cut breaks 10.2 Gd–O (2.37 to 2.39 Å) and 5.1 Ti–O (1.89 Å) bonds per nm², for the two new faces together.", "The slab's atoms weren't shaken in DFT, so any distortion that orders the orbitals at the face may have been missed. In our tests with a U on six faces whose ions have a choice of orbitals, shaking lowered two surface energies, by 12 and 23%.", "The slab is bare and stoichiometric. A learned potential (PET-OMat, with Tb for Gd) chose its cut and starting positions, from which r²SCAN relaxed it, with its middle held. A reconstruction may have been missed.", "The remaining notes are on the crystal's structure and ground state.", "In a wide-gap oxide of Ti, V, Nb, Ta, Mo or W, the gap in r²SCAN is typically 0 to 15% below the measured edge of absorption, by our tests.", "r²SCAN can choose the wrong magnetic order, or give one to a crystal that really has none."], "caution": "Some of these results are doubtful; see the notes after them.", "values": {"surface_energy_J_per_m2": 1.37, "ionisation_energy_eV": 5.85, "electron_affinity_eV": 2.09, "ionisation_energy_hse06_eV": 6.62, "electron_affinity_hse06_eV": 1.47, "gap_at_face_eV": 2.71, "filled_surface_states_above_valence_top_eV": 0.82, "empty_surface_states_below_conduction_bottom_eV": 0.23, "tensile_surface_stress_averaged_over_directions_N_per_m": 2.0, "outer_atoms_move_out_from_slab_middle_A": {"O": -0.1}, "moment_within_spheres_of_topmost_atoms_μB": {"Gd": 6.81}, "their_moment_within_spheres_in_the_crystal_μB": {"Gd": 6.87}}, "structure": {"cell": {"a": 10.485, "b": 3.744, "c": 11.337}, "sites": [["Gd", "4c", 0.1118, 0.25, 0.2222], ["Gd", "4c", 0.1368, 0.25, 0.5562], ["Ti", "4c", 0.1769, 0.25, 0.8792], ["O", "4c", 0.0121, 0.25, 0.8448], ["O", "4c", 0.224, 0.25, 0.0405], ["O", "4c", 0.26, 0.25, 0.73], ["O", "4c", 0.2653, 0.25, 0.3819], ["O", "4c", 0.4932, 0.25, 0.1046]], "relaxed_in": "r²SCAN", "starting_structure": "a calculated one from the Materials Project", "slab": {"atoms": 64, "thickness_A": 22.7, "surface_cell": {"a": 3.74, "b": 10.49, "gamma": 90.0}}}, "ground_state": {"method": "r²SCAN", "program": "dft", "energy_above_hull_meV_per_atom": 0, "magnetic_order": "antiferromagnetic", "kind_of_order_is_decided_in_this_method": false}, "notes_on_the_results": {"notes": ["The surface stress isn't converged with thickness: a thinner slab gives 1.6 N/m.", "Another cut of this face gives 1.34 J/m².", "The remaining notes are on the crystal's structure and ground state.", "Learned potentials relaxed some other structures of this formula and put them higher, and DFT didn't calculate them, so one may still be lower.", "The magnetic order is undecided, since the lowest states are too close to rank with confidence.", "The gap depends on the order: in r²SCAN and on the same k-points, another state, with a net moment of 3.5 μB per formula unit, has a gap that is 0.05 eV narrower."]}, "run_times": {"this_property": ["The learned potential PET-OMat, first guess at the structure, which DFT may not use (32 atoms): 9 s on 4 vCPUs (Intel Xeon).", "The learned potential PET-OMat, screening and relaxations of candidate slabs, 4 runs: from 2.0 min (at most 96 atoms, 1 face) to 10 min (at most 200 atoms, 7 faces) on 16 vCPUs, summing to 22 min.", "r²SCAN relaxation in a fixed cell, 7 runs (spin-polarised, cell with vacuum): from 3.0 min (32 atoms, 10 k-points, 5 steps) to 84 min (128 atoms, 4 k-points, 6 steps) on 16 vCPUs, summing to 3.5 h.", "r²SCAN relaxation in a fixed cell (192 atoms, 4 k-points, spin-polarised, cell with vacuum, 7 steps): 98 min on 32 vCPUs (AMD EPYC).", "r²SCAN single point, 14 runs (spin-polarised): from 35 s (32 atoms, 8 k-points, cell with vacuum) to 42 min (128 atoms, 4 k-points, cell with vacuum) on 16 vCPUs, summing to 86 min.", "r²SCAN single point (192 atoms, 4 k-points, spin-polarised, cell with vacuum): 20 min on 32 vCPUs (AMD EPYC).", "r²SCAN single point with band energies (192 atoms, 4 k-points, bands at 12 k-points, spin-polarised, cell with vacuum): 59 min on 32 vCPUs (AMD EPYC).", "r²SCAN single point with band energies (32 atoms, 12 k-points, bands at 1 k-point, spin-polarised): 2.3 min on 4 vCPUs (Intel Xeon).", "r²SCAN single point with band energies, 4 runs (spin-polarised): from 1.9 min (32 atoms, 24 k-points, bands at 1 k-point) to 48 min (96 atoms, 12 k-points, bands at 21 k-points, cell with vacuum) on 16 vCPUs, summing to 78 min.", "HSE06 single point with band energies (32 atoms, 12 k-points, bands at 2 k-points, spin-polarised): 9.8 min on 16 vCPUs (AMD EPYC).", "HSE06 single point, 2 runs (spin-polarised, cell with vacuum): 76 min (64 atoms, 4 k-points) and 5.9 h (128 atoms, 2 k-points) on 32 vCPUs.", "HSE06 single point, 2 runs (32 atoms, 8 k-points, spin-polarised, cell with vacuum): 20 to 23 min each on 16 vCPUs (AMD EPYC).", "Together these used 444 vCPU-hours.", "These runs were for 4 cuts of its faces together."]}}